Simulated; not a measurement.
{"formula": "AgMg2GaTe4", "space_group": "I-42m", "property": "point defect", "of": {"defect": "Ga on Mg's site"}, "method": {"name": "HSE06 supercell at one k-point, with the atoms held where r²SCAN+rVV10 left them after a search in PBEsol, and corrected for its size", "program": "VASP 6.6.1, with our DFT code for the band gap and the permittivities, and pydefect 0.10.1 for the correction", "known_error": "This sort of defect wasn't checked systematically, but donors' levels deeper than 0.1 eV were 0.3 eV from measured ones on average, and anion vacancies' 0.5 eV."}, "notes": ["Charges from +1 to −1 were calculated, in a supercell of 48 atoms whose images lie 11.9 Å apart. There, at one mean-value k-point, away from Γ, VASP relaxed eleven defect structures with PBEsol, and then, with r²SCAN+rVV10, the best at each charge that the defect held. A relaxation stops, often at its first step in the second functional, once it is predicted to gain under 4 meV more in the first or 8 meV in the second, and that gain is counted. One that runs out of steps may have up to 50 meV left. The size correction (after Kumagai and Oba) uses a static permittivity of 8.9.", "The remaining notes are on the crystal's structure and ground state.", "r²SCAN+rVV10 puts Cu's and Ag's filled d levels too high, so such a compound's gap is typically 0.6 to 1.1 eV too narrow, and can close.", "With spin–orbit coupling a gap in r²SCAN+rVV10 is usually too narrow, so it needn't be nearer the real one than the gap without."], "caution": "Some of these results are doubtful; see the notes after them.", "structure": {"cell": {"a": 6.403, "c": 12.398}, "sites": [["Ag", "2a", 0, 0, 0], ["Mg", "4d", 0, 0.5, 0.25], ["Ga", "2b", 0, 0, 0.5], ["Te", "8i", 0.2383, 0.2383, 0.3792]], "relaxed_in": "r²SCAN+rVV10", "starting_structure": "a calculated one from the Alexandria database"}, "values": {"host_band_gap_eV": 2.18, "stable_charges": [1, -1], "further_charges_may_be_stable": true, "transition_levels": [{"charges": "+1/-1", "above_valence_band_eV": 1.77, "below_conduction_band_eV": 0.4}]}, "ground_state": {"method": "r²SCAN+rVV10", "program": "our DFT code", "energy_above_hull_meV_per_atom": 15, "magnetic_order": "none"}, "notes_on_the_results": {"notes": ["VASP then ran HSE06 on four of the defect's structures and on the perfect cell, with the atoms held. Those are the states that were stable in r²SCAN or might become so, and the hybrid hasn't tested any other charge. The valence-band top is the perfect cell's highest level, moved by r²SCAN's step from its k-point to the true top, and the gap of 2.2 eV is HSE06's by our DFT code. These values leave out spin–orbit coupling, which narrows the ground state's gap by 0.20 eV.", "As the Fermi level rises through the gap, the defect's charge goes from +1 to −1. (+1/−1) lies 1.77 eV above the valence-band top and 0.40 eV below the conduction-band bottom. It takes more than one electron at once, but there the charge 0 lies 0.05 eV higher, so near that a negative U isn't shown.", "Counting from the valence-band top, the study from r²SCAN+rVV10's energies, in the same gap, has (+1/0) at 1.63 eV; (0/−1) at 1.76 eV. That study's energy at a charge of 0 isn't plain r²SCAN's, whose self-interaction tends to spread a carrier. The trapped electron's energy is taken from its orbital, as calculated in the same structure without that carrier. Not all of that study's levels are settled.", "At a charge of +1, it has 4 Te at 2.66 Å, where Mg had 4 Te at 2.78 Å. At a charge of −1, it has 1 Ag at 2.83 Å, 4 Te at 2.89 to 3.45 Å, 1 Mg at 3.02 Å and 1 Ga at 3.19 Å, where Mg had 4 Te at 2.78 Å (of which 1 Te is now 4.59 Å away), and lies 2.2 Å off the site.", "With self-interaction taken out, the study in r²SCAN traps an electron 0.55 eV from the conduction-band bottom, at a charge of 0. Methods can differ by half an eV or more on such a carrier, even on one structure.", "At a charge of −1 it has moved so far that it is really an interstitial beside a vacancy. Only the nearest neighbours are listed, so longer bonds may be left out."]}, "run_times": {"this_property": ["Our DFT code, r²SCAN single point, 2 runs (8 atoms): 10 s (36 k-points) and 12 s (147 k-points) on 4 vCPUs (AMD EPYC).", "Our DFT code, r²SCAN single point with band energies, 3 runs (8 atoms): from 8 s (36 k-points, bands at 3 k-points) to 14 s (36 k-points, bands at 39 k-points) on 4 vCPUs (AMD EPYC), summing to 35 s.", "Our DFT code, HSE06 single point with band energies (8 atoms, 75 k-points, bands at 2 k-points): 93 s on 16 vCPUs (AMD EPYC).", "Our DFT code, r²SCAN DFPT Γ-point phonons, permittivity and Born charges with their ground state (8 atoms, 75 k-points, 7×7×7 k-mesh for the density and further k-points of its own for the field's response): 78 s on 16 vCPUs (AMD EPYC).", "pydefect, finite-size charge corrections, 20 runs: 2 to 3 s each on 4 vCPUs, summing to 46 s.", "Its runs, timed or not, include those on the perfect crystal, and the semilocal search for the defect's structures."]}}